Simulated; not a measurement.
{"formula": "BaCaMnS3", "space_group": "Pnma", "property": "band gap and magnetic moments under pressure", "method": {"name": "r²SCAN, from cells of slightly less and more volume with the shape and atoms relaxed, at 0 K", "program": "dft", "known_error": "In our tests of r²SCAN on nine mostly stiff crystals without moments, the gap's dE/d ln V was on average 1.0 eV from the measured one and its dE/dP 7 meV per GPa, though a soft crystal's error per GPa can be many times that, and those tests say nothing of a magnet's slopes."}, "notes": ["The remaining notes are on the crystal's structure and ground state.", "r²SCAN can choose the wrong magnetic order, or give one to a crystal that really has none."], "caution": "The crystal's structure or ground state is in some doubt; see the notes after the results.", "values": {"gap_slope_with_pressure_meV_per_GPa": -52.7, "gap_slope_with_log_volume_eV": 2.63, "least_direct_gap_slope_with_log_volume_eV": 2.63, "log_moment_slope_with_log_volume": 0.13, "hydrostatic_bulk_modulus_GPa": 50.0}, "structure": {"cell": {"a": 8.547, "b": 4.029, "c": 17.048}, "sites": [["Ba", "4c", 0.2361, 0.25, 0.0406], ["Ca", "4c", 0.0755, 0.25, 0.7782], ["Mn", "4c", 0.1291, 0.25, 0.3619], ["S", "4c", 0.0061, 0.25, 0.6052], ["S", "4c", 0.1852, 0.25, 0.227], ["S", "4c", 0.3835, 0.25, 0.4141]], "relaxed_in": "r²SCAN", "starting_structure": "a calculated one from the Open Quantum Materials Database"}, "ground_state": {"method": "r²SCAN", "program": "dft", "energy_above_hull_meV_per_atom": 69, "band_gap_eV": 1.83, "magnetic_order": "antiferromagnetic"}, "notes_on_the_results": {"notes": ["With 2% less and more volume (steps of 0.02 in ln V), and the shape and atoms relaxed, in the same magnetic order, the pressure changes by +1.04 and −0.96 GPa, which is a bulk modulus of 50.0 GPa. Each 1% of volume changes a by 0.26%, b by 0.39% and c by 0.35%.", "The r²SCAN gap changes by −53 meV when squeezed and by +52 meV when stretched, so dE/d ln V is 2.63 eV and dE/dP is −52.7 meV per GPa.", "The gap stays direct, so the least direct gap has nearly the same slope.", "The integral of the spin density's size, which is 0.81 μB per atom, changes by −0.28% when squeezed and by +0.26% when stretched, so d ln m/d ln V is 0.13.", "The remaining notes are on the crystal's structure and ground state.", "Without a U, the gap in r²SCAN of a compound with moments on an open d shell can be several times too narrow."]}, "run_times": {"this_property": ["r²SCAN relaxation in a fixed cell, 7 runs (48 atoms, 48 k-points, spin-polarised): from 1.8 min (3 steps) to 6.7 min (4 steps) on 16 vCPUs, summing to 31 min.", "r²SCAN single point with band energies, 3 runs (48 atoms, 48 k-points, bands at 20 k-points, spin-polarised): 43 s to 1.9 min each on 16 vCPUs, summing to 4.2 min.", "Together these used 9.3 vCPU-hours."]}}